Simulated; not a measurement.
{"formula": "SrSiO3", "space_group": "C2/c", "property": "relaxed structure and ground state", "method": {"name": "revPBE", "program": "dft", "in_general": "The crystal is relaxed with density functional theory in a plane-wave PAW code, using revPBE, a GGA functional, with spin. DFT starts from a learned potential's guess (PET-MAD or PET-OMat) where that lies near the starting structure, and from the starting structure too where the guess goes far. A few collinear magnetic orders are tried wherever a moment survives, and the relaxation keeps the starting symmetry unless such an order lowers it. All this is at 0 K, for perfectly ordered crystals, without zero-point energy, spin–orbit coupling, a Hubbard U or long-range dispersion forces."}, "values": {"volume_Å3_per_atom": 15.8, "density_g_per_cm3": 3.44, "formation_energy_eV_per_atom": -2.872, "band_gap_eV": 4.71, "least_direct_gap_eV": 4.77, "magnetic_order": "none"}, "structure": {"cell": {"a": 12.618, "b": 7.312, "c": 11.065, "beta": 111.74}, "sites": [["Sr", "4c", 0.25, 0.25, 0], ["Sr", "8f", 0.0879, 0.2375, 0.4992], ["Si", "4e", 0, 0.8291, 0.25], ["Si", "8f", 0.1231, 0.4584, 0.2465], ["O", "4e", 0, 0.3691, 0.25], ["O", "8f", 0.0469, 0.0677, 0.8886], ["O", "8f", 0.1061, 0.3113, 0.748], ["O", "8f", 0.1275, 0.4076, 0.1067], ["O", "8f", 0.2209, 0.4071, 0.3848]], "relaxed_in": "revPBE", "starting_structure": "a measured one from the Crystallography Open Database", "before_relaxation": {"space_group": "C2/c", "cell": {"a": 12.333, "b": 7.146, "c": 10.885, "beta": 111.57}, "sites": [["Sr", "4c", 0.25, 0.25, 0], ["Sr", "8f", 0.0873, 0.2396, 0.4992], ["Si", "4e", 0, 0.8319, 0.25], ["Si", "8f", 0.1241, 0.4574, 0.246], ["O", "4e", 0, 0.369, 0.25], ["O", "8f", 0.0468, 0.0658, 0.8888], ["O", "8f", 0.1072, 0.3097, 0.7495], ["O", "8f", 0.1272, 0.4067, 0.1045], ["O", "8f", 0.222, 0.4059, 0.3832]]}}, "measured": ["Measured at 293 K: a = 12.333 Å, b = 7.146 Å, c = 10.885 Å and β = 111.57° (Nishi, Acta Crystallographica C, 1997; COD 2006166). The relaxed volume is 6.3% larger. In the measured cell, the relaxed fractional coordinates put every atom within 0.03 Å of its measured place."], "notes_on_the_results": {"notes": ["Relaxed SrSiO₃: space group C2/c, 30 atoms in the primitive cell, 15.80 Å³ per atom, 3.44 g/cm³", "Neighbours: Sr1 and Sr2 have 8 O at 2.50 to 2.82 Å. Si1 and Si2 have 4 O at 1.61 to 1.70 Å [SiO₄ tetrahedron, angles 105 to 125°]. O1 and O3 have 2 Si at 1.69 to 1.70 Å (135° apart) and 2 Sr at 2.73 to 2.74 Å. O2, O4 and O5 have 1 Si at 1.61 Å and 3 Sr at 2.50 to 2.82 Å. The shortest Si–Si distance is 3.13 Å and Sr–Si 3.38 Å.", "Formation energy: −2.872 eV per atom, from fcc Sr (space group Fm-3m, ferromagnetic in revPBE, unlike the real metal), Si (space group Fd-3m) and O₂ molecules.", "Magnetism: no moments survive from a start with parallel spins.", "Band gap (revPBE): 4.71 eV, indirect, from a point near k = (0.08, 0, −0.38) to Γ. At their nearest, the two edges' k-points lie 0.22 Å⁻¹ apart. The least direct gap is 4.77 eV, at Γ. Here k is in the reciprocal axes of the conventional cell."]}, "run_times": {"this_calculation": ["revPBE single point (30 atoms, 24 k-points, spin-polarised): 19 s on 4 vCPUs (AMD EPYC).", "revPBE single point (30 atoms, 75 k-points): 6 s on 16 vCPUs (AMD EPYC).", "revPBE relaxation (30 atoms, 24 k-points, 6 steps): 9 s on 16 vCPUs (AMD EPYC).", "revPBE single point with band energies, 2 runs (30 atoms, 24 k-points): 7 s (bands at 22 k-points) and 10 s (bands at 52 k-points) on 16 vCPUs (AMD EPYC).", "revPBE single point with band energies (30 atoms, 24 k-points, bands at 16 k-points): 20 s on 4 vCPUs (AMD EPYC).", "Together these used 11 vCPU-minutes."]}}